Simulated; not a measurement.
{"formula": "KTbS2", "space_group": "R-3m", "property": "Seebeck coefficient against doping and temperature", "of": {"carriers": "holes"}, "method": {"name": "Boltzmann equation at a constant relaxation time, on r²SCAN's bands with spin–orbit coupling and without rVV10", "program": "VASP 6.6.1 and BoltzTraP2 26.3.1", "known_error": "In our only tests with gaps over 1 eV in r²SCAN, on three oxides and TiCoSb, whose gaps reach 2.2 eV, it fell short of all 14 measured coefficients, typically by a third."}, "notes": ["The bands are VASP's, with its own PAW files, since our DFT code can't give spin–orbit coupling with the PAW files that we made to hold 4f in the core. So their gap without the coupling can differ from the ground state's.", "BoltzTraP2 interpolated the bands from 225 k-points that symmetry leaves distinct, and misses further points near the edges by about 1 meV.", "Each mass is that of one parabolic band with as many holes and the same conductivity or Seebeck coefficient.", "The values without an axis are for grains of all orientations side by side.", "While one sign of carrier conducts, the coefficient depends on how the relaxation time changes with energy, and not on its length. The second set of values has scattering in proportion to the density of states, which in doped crystals missed measurements by more, nearly always falling short, and sometimes had the wrong sign.", "Doping only moves the Fermi level in the static crystal's bands, which is crude at 10²¹ per cm³. Phonon drag and polarons are left out, and whether the crystal can be so doped or so heated isn't calculated.", "The remaining notes are on the crystal's structure and ground state.", "Tb is calculated as trivalent, with its 4f electrons held in the core, so their moment and levels are left out. Its PAW file is pslibrary's, regenerated with an added f projector that was set by agreement with VASP.", "The gap in r²SCAN+rVV10 is usually too narrow, but the 4f levels that are left out, above all Pr's and Tb's, can really lie inside a wide gap, and make the real one narrower still."], "caution": "Some of these results are doubtful; see the notes after them.", "values": {"net_doping_per_cm3": [1e+18, 1e+19, 1e+20, 1e+21], "seebeck_coefficient_microvolt_per_K": {"300 K": [499, 307, 154, 49], "600 K": [634, 437, 252, 107], "900 K": [714, 516, 323, 160]}, "seebeck_coefficient_with_scattering_by_density_of_states_microvolt_per_K": {"300 K": [407, 216, 67, 4], "600 K": [529, 332, 152, 27], "900 K": [605, 407, 216, 62]}, "seebeck_coefficient_by_axis_microvolt_per_K": {"a": {"300 K": [500, 308, 156, 46], "600 K": [634, 438, 251, 102], "900 K": [712, 514, 321, 156]}, "c": {"300 K": [488, 294, 128, 90], "600 K": [632, 435, 256, 167], "900 K": [741, 544, 354, 200]}}, "conductivity_over_relaxation_time_1e18_per_ohm_m_s": {"300 K": [0.032, 0.31, 2.7, 20], "600 K": [0.024, 0.24, 2.3, 17], "900 K": [0.019, 0.19, 1.9, 15]}, "conductivity_over_relaxation_time_by_axis_1e18_per_ohm_m_s": {"a": {"300 K": [0.044, 0.43, 3.7, 28], "600 K": [0.034, 0.34, 3.2, 24], "900 K": [0.027, 0.26, 2.6, 21]}, "c": {"300 K": [0.0078, 0.077, 0.63, 3.2], "600 K": [0.0053, 0.053, 0.49, 4.0], "900 K": [0.0045, 0.045, 0.44, 4.1]}}, "fermi_level_below_the_valence_band_top_eV": {"300 K": [-0.08, -0.02, 0.06, 0.22], "600 K": [-0.24, -0.12, 0.01, 0.19], "900 K": [-0.43, -0.25, -0.07, 0.15]}, "conductivity_mass_in_electron_masses": {"300 K": [0.89, 0.91, 1.0, 1.4], "600 K": [1.2, 1.2, 1.2, 1.6], "900 K": [1.5, 1.5, 1.5, 1.9]}, "seebeck_mass_in_electron_masses": {"300 K": [1.0, 1.1, 1.4, 1.6], "600 K": [1.5, 1.5, 1.6, 1.9], "900 K": [1.8, 1.8, 1.9, 2.2]}, "highest_power_factor_over_relaxation_time_1e10_W_per_m_K2_s": {"300 K": 7.9, "600 K": 20, "900 K": 39}, "doping_at_that_power_factor_per_cm3": {"300 K": 3e+20, "600 K": 5e+20, "900 K": 1e+21}, "seebeck_coefficient_at_that_power_factor_microvolt_per_K": {"300 K": 103, "600 K": 139, "900 K": 160}, "gap_of_these_bands_eV": 2.61}, "structure": {"cell": {"a": 4.037, "c": 21.801}, "sites": [["K", "3a", 0, 0, 0], ["Tb", "3b", 0, 0, 0.5], ["S", "6c", 0, 0, 0.2351]], "relaxed_in": "r²SCAN+rVV10", "starting_structure": "a measured one from the Crystallography Open Database"}, "ground_state": {"method": "r²SCAN+rVV10", "program": "our DFT code", "energy_above_hull_meV_per_atom": 0, "magnetic_order_without_4f_moments": "none"}, "notes_on_the_results": {"notes": ["The bands have a gap of 2.61 eV, against a gap of 2.67 eV without spin–orbit coupling. The 4f electrons of Tb are held in the core. That leaves out their moments, which would scatter the carriers, and their levels, which may lie in the gap and trap them.", "Within 0.3 eV of their top, the valence bands have maxima at Γ (one valley) and at Γ (one valley, 0.09 eV lower).", "The highest power factor is sought among the dopings of 10¹⁷ to 10²¹ per cm³ that give the coefficient the carriers' own sign, and leave the Fermi level within 0.5 eV of the gap. At 900 K it is still rising at one of those limits."]}, "run_times": {"this_property": ["VASP, r²SCAN single point, 2 runs (4 atoms): 11 s (49 k-points, light settings) and 47 s (242 k-points) on 4 vCPUs.", "VASP, r²SCAN single point with band energies (4 atoms, 108 k-points, bands at 77 k-points): 57 s on 4 vCPUs (AMD EPYC).", "VASP, r²SCAN+SOC single point with band energies, 3 runs (4 atoms, 108 k-points): from 4.8 min (bands at 50 k-points) to 11 min (bands at 127 k-points) on 4 vCPUs, summing to 25 min.", "BoltzTraP2, band interpolation and Boltzmann transport (4 atoms, 4 bands, 225 irreducible k-points): 5 s on 4 vCPUs (Intel Xeon).", "BoltzTraP2, band interpolation and search for valleys (4 atoms, 4 bands, 225 irreducible k-points): 3 s on 4 vCPUs (Intel Xeon).", "Together these used 1.8 vCPU-hours."]}}